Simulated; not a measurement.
{"formula": "BaCa2Ti2O7", "space_group": "I4/mmm", "property": "Bader charges", "method": {"name": "r²SCAN, with Bader's analysis of the density", "program": "our DFT code", "known_error": "In our tests on over 100 crystals, our DFT code's and VASP's mean charges of an element differed by 0.01 e in the median, and by about 0.3 e at most, in perchlorates, where our DFT code's match a calculation with all the electrons."}, "notes": ["A Bader charge is not an oxidation state: in a salt it's usually smaller, and in an alloy it also counts how the atoms share the space.", "Our own script averages the atoms' charges, and gives any maximum of the density on a bond between two like atoms of a non-metal or metalloid to those atoms.", "The remaining notes are on the crystal's structure and ground state.", "The gap in r²SCAN is typically 20 to 30% too narrow, by our tests."], "values": {"mean_charges_e": {"Ba": 1.56, "Ca": 1.6, "Ti": 2.32, "O": -1.34}, "mean_basin_volumes_Å3": {"Ba": 20.1, "Ca": 12.2, "Ti": 6.7, "O": 13.4}}, "structure": {"cell": {"a": 3.914, "c": 19.777}, "sites": [["Ba", "2a", 0, 0, 0], ["Ca", "4e", 0, 0, 0.1855], ["Ti", "4e", 0, 0, 0.3945], ["O", "2b", 0, 0, 0.5], ["O", "4e", 0, 0, 0.2989], ["O", "8g", 0, 0.5, 0.1052]], "relaxed_in": "r²SCAN", "starting_structure": "a calculated one, made by putting other elements into a structure from the Materials Project or the Crystallography Open Database and relaxing it with the learned potential PET-OMat"}, "ground_state": {"method": "r²SCAN", "program": "our DFT code", "energy_above_hull_meV_per_atom": 26, "magnetic_order": "none"}, "run_times": {"this_property": ["Our DFT code, r²SCAN single point with Bader charges (12 atoms, 256 k-points): 10 s on 4 vCPUs (AMD EPYC)."]}}